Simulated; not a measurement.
{"material": "amorphous Si₀.₉Al₀.₁O₁.₉₅ on InGaAs₂", "family": "amorphous insulators on silicon, germanium and other cubic channels", "design": {"channel": "InGaAs2", "host": "Si", "guest": "Al", "share": 0.1, "nitrogen": 0}, "what": "one periodic stack of amorphous Si₀.₉Al₀.₁O₁.₉₅ and InGaAs₂(001), with two interfaces", "formula": "Al6Ga24In24As40O119Si49", "method": "A stack is periodic, with two abrupt interfaces on InGaAs₂(001), and has no native oxide, interlayer, hydrogen or fixed charge. Both of the channel's faces end in Ga and In. The insulator has just enough extra anions to take the electrons of the faces' cut bonds. The channel is an unstrained, ordered cell of eight atoms, and not a random alloy. The insulator was melted and quenched between the faces by the learned potential PET-MAD, with every mass set to 25 u, under restraints that keep the channel whole, its back bonds free of anions, the anions apart and the film unpolarised. Then r²SCAN relaxed it for up to about eight steps at one k-point, with the channel's inner planes held, and lined up the two sides by the potentials at their atoms. The insulator's edges are medians over 6 cells of the glass alone, which PET-MAD quenched and r²SCAN relaxed. They are from PBE0 with 1/ε∞ of exact exchange, in one snapshot of PET-MAD's zero-point and 300 K vibrations. The channel's edges are HSE06's at r²SCAN's lattice, with the valence edge raised as spin–orbit coupling raises r²SCAN's. The code is our DFT code, but for the channel's lattice and spin–orbit shift and the glass's ε∞, which are VASP's.", "check_against_measurements": {"summary": "This method failed its check, against internal photoemission from one group on 12 channels and photoemission from seven groups on silicon. Between channels, a change in the insulator's conduction edge over the channel's valence edge was 0.68 eV off (root mean square), where 0.5 was allowed and predicting no change gives 0.70. A change of insulator was 0.69 eV off for electrons, against 0.64, and 0.87 for holes, against 0.92. Without silica, both were about twice as far off as predicting no change. Against internal photoemission, the conduction edges of insulators other than silica lay 0.5 eV too low on silicon, on average, and 0.5 eV too high on germanium. Barriers for holes were 0.7 eV too high on average, and Al₂O₃'s and HfO₂'s on silicon 0.9 to 2.3 eV too high. Nine of the alloy channels weren't compared, SiGe among them. The channel's gap, which the barrier for electrons subtracts, is unchecked, as are the density, the permittivity and the bonds.", "properties": {}}, "caveats": ["The potential feels no long-range field, and it sets where the ions near the interface end up, and so the interface's dipole. Melting eight pairs again in r²SCAN moved their mean barriers by up to 0.7 eV, and the standard errors leave that out.", "A stack has a gap if r²SCAN gives it over 0.3 eV at its one k-point. The others are averaged in, and the mean is unsound if they are the majority.", "By our own rule, a cell is partly crystallised if its cations' strongest Bragg peak is over half a perfect crystal's. Glassy ones have 0.15 to 0.4 of it, and some lie between.", "The hybrid's gaps of these glasses can miss those of real films by about 2 eV either way. Silica's is 9.9 eV against a measured 8.9 (Afanas'ev and Stesmans, 2000)."], "this_stack": {"electron_barrier_ev": 4.07, "hole_barrier_ev": 4.726, "r2scan_gap_at_one_k_point_ev": 0.619}, "mean_of_all_stacks": {"electron_barrier_ev": 4.915, "hole_barrier_ev": 3.881, "percent_with_a_gap": 90.0}, "partly_crystallised": false, "strongest_bragg_peak_of_the_cations": 0.173, "mean_atom_of_the_channel_faces": {"bonds_to_insulator_anions": 1.938, "bonds_to_insulator_cations": 0.062, "bonds_along_the_face": 0.0, "share_with_under_four_bonds": 0.188}, "largest_force_left_ev_angstrom": 0.046, "quench_ps": 13.8, "structure_from_learned_potential": {"lattice_angstrom": [[11.782, 0.0, 0.0], [0.0, 11.782, 0.0], [0.0, 0.0, 34.351]], "sites_fractional": [["Ga", 0.0188, 0.975, 0.4388], ["In", 0.3023, 0.2917, 0.4512], ["Ga", 0.0133, 0.5159, 0.4105], ["In", 0.2853, 0.812, 0.4514], ["Ga", 0.4827, 0.0171, 0.4182], ["In", 0.7282, 0.2244, 0.4167], ["Ga", 0.5142, 0.5178, 0.4249], ["In", 0.72, 0.739, 0.4332], ["As", 0.1207, 0.3571, 0.388], ["As", 0.3717, 0.1537, 0.3826], ["As", 0.1273, 0.8633, 0.3898], ["As", 0.3702, 0.6385, 0.3926], ["As", 0.6091, 0.3739, 0.3808], ["As", 0.8932, 0.1131, 0.3832], ["As", 0.6108, 0.8765, 0.3859], ["As", 0.8742, 0.6427, 0.3838], ["Ga", 0.9983, 0.249, 0.3426], ["In", 0.2499, 0.0034, 0.3457], ["Ga", 0.0032, 0.7542, 0.3432], ["In", 0.2492, 0.4992, 0.3467], ["Ga", 0.4981, 0.2494, 0.3398], ["In", 0.7501, 0.9977, 0.3429], ["Ga", 0.4939, 0.7452, 0.3454], ["In", 0.7512, 0.5014, 0.3429], ["As", 0.1151, 0.125, 0.3001], ["As", 0.385, 0.375, 0.3001], ["As", 0.1151, 0.625, 0.3001], ["As", 0.385, 0.875, 0.3001], ["As", 0.6151, 0.125, 0.3001], ["As", 0.885, 0.375, 0.3001], ["As", 0.6151, 0.625, 0.3001], ["As", 0.885, 0.875, 0.3001], ["Ga", 0.0, 0.0, 0.2572], ["In", 0.25, 0.25, 0.2572], ["Ga", 0.0, 0.5, 0.2572], ["In", 0.25, 0.75, 0.2572], ["Ga", 0.5, 0.0, 0.2572], ["In", 0.75, 0.25, 0.2572], ["Ga", 0.5, 0.5, 0.2572], ["In", 0.75, 0.75, 0.2572], ["As", 0.1151, 0.375, 0.2144], ["As", 0.385, 0.125, 0.2144], ["As", 0.1151, 0.875, 0.2144], ["As", 0.385, 0.625, 0.2144], ["As", 0.6151, 0.375, 0.2144], ["As", 0.885, 0.125, 0.2144], ["As", 0.6151, 0.875, 0.2144], ["As", 0.885, 0.625, 0.2144], ["Ga", 0.0, 0.25, 0.1715], ["In", 0.25, 0.0, 0.1715], ["Ga", 0.0, 0.75, 0.1715], ["In", 0.25, 0.5, 0.1715], ["Ga", 0.5, 0.25, 0.1715], ["In", 0.75, 0.0, 0.1715], ["Ga", 0.5, 0.75, 0.1715], ["In", 0.75, 0.5, 0.1715], ["As", 0.1151, 0.125, 0.1286], ["As", 0.385, 0.375, 0.1286], ["As", 0.1151, 0.625, 0.1286], ["As", 0.385, 0.875, 0.1286], ["As", 0.6151, 0.125, 0.1286], ["As", 0.885, 0.375, 0.1286], ["As", 0.6151, 0.625, 0.1286], ["As", 0.885, 0.875, 0.1286], ["Ga", 0.9972, 0.0039, 0.0861], ["In", 0.2422, 0.2595, 0.0856], ["Ga", 0.9911, 0.5104, 0.0843], ["In", 0.2463, 0.7551, 0.0829], ["Ga", 0.5029, 0.994, 0.0885], ["In", 0.7572, 0.2482, 0.0853], ["Ga", 0.5057, 0.4971, 0.0864], ["In", 0.7472, 0.7523, 0.0854], ["As", 0.112, 0.3947, 0.0416], ["As", 0.3923, 0.1268, 0.0518], ["As", 0.1098, 0.8922, 0.0392], ["As", 0.3987, 0.6308, 0.044], ["As", 0.6351, 0.3883, 0.0449], ["As", 0.8988, 0.1312, 0.0402], ["As", 0.6237, 0.8901, 0.0437], ["As", 0.8735, 0.6359, 0.038], ["Ga", 0.0316, 0.2513, 0.9967], ["In", 0.2511, 0.0384, 0.004], ["Ga", 0.9597, 0.795, 0.9997], ["In", 0.2751, 0.5019, 0.0018], ["Ga", 0.5165, 0.2513, 0.0126], ["In", 0.7251, 0.0473, 0.0001], ["Ga", 0.5131, 0.7626, 0.0029], ["In", 0.7585, 0.4994, 0.9896], ["O", 0.5443, 0.07, 0.5906], ["O", 0.8851, 0.6237, 0.8666], ["O", 0.852, 0.8983, 0.9751], ["O", 0.1833, 0.2089, 0.7543], ["Si", 0.251, 0.029, 0.8499], ["Si", 0.0282, 0.9187, 0.8744], ["O", 0.2451, 0.4166, 0.95], ["O", 0.1509, 0.1587, 0.5956], ["O", 0.1223, 0.7712, 0.7299], ["O", 0.8322, 0.9531, 0.7686], ["O", 0.1127, 0.4207, 0.5097], ["Si", 0.8264, 0.746, 0.6998], ["Si", 0.731, 0.7302, 0.5269], ["Si", 0.5099, 0.4097, 0.6323], ["O", 0.4822, 0.4178, 0.466], ["O", 0.9013, 0.6181, 0.7917], ["O", 0.5886, 0.1138, 0.4461], ["Si", 0.7955, 0.5682, 0.7681], ["Al", 0.3138, 0.57, 0.9001], ["Al", 0.2254, 0.642, 0.6375], ["O", 0.8347, 0.0733, 0.6858], ["O", 0.3815, 0.234, 0.935], ["O", 0.9362, 0.2306, 0.6058], ["Si", 0.6004, 0.4303, 0.8017], ["Si", 0.7608, 0.2715, 0.8568], ["Si", 0.46, 0.013, 0.5582], ["O", 0.4181, 0.8367, 0.9076], ["Si", 0.6157, 0.1704, 0.611], ["Al", 0.3917, 0.8024, 0.8592], ["O", 0.5265, 0.0824, 0.9035], ["Si", 0.5994, 0.1225, 0.494], ["O", 0.5506, 0.2927, 0.6135], ["Si", 0.6444, 0.5957, 0.6682], ["O", 0.0722, 0.5717, 0.4546], ["O", 0.6507, 0.4918, 0.7049], ["O", 0.8873, 0.4571, 0.9521], ["O", 0.1215, 0.0142, 0.8652], ["O", 0.1354, 0.7527, 0.6548], ["O", 0.0063, 0.3444, 0.8939], ["O", 0.9902, 0.5062, 0.6208], ["Al", 0.1847, 0.0608, 0.7603], ["O", 0.4363, 0.5529, 0.7246], ["Si", 0.6476, 0.0441, 0.8864], ["Si", 0.7684, 0.3955, 0.7088], ["O", 0.3194, 0.3194, 0.8066], ["O", 0.0927, 0.6424, 0.8295], ["O", 0.3041, 0.451, 0.8702], ["O", 0.7372, 0.8522, 0.7079], ["O", 0.9392, 0.8465, 0.6889], ["Si", 0.3477, 0.8768, 0.9441], ["O", 0.9539, 0.6524, 0.6917], ["O", 0.3124, 0.9143, 0.8416], ["O", 0.5083, 0.7759, 0.8311], ["O", 0.4467, 0.8766, 0.5603], ["Si", 0.7171, 0.1323, 0.6942], ["O", 0.1515, 0.3998, 0.5858], ["Si", 0.4612, 0.7601, 0.534], ["O", 0.9078, 0.4972, 0.5002], ["O", 0.6353, 0.9469, 0.854], ["O", 0.7835, 0.8123, 0.5605], ["O", 0.3611, 0.7614, 0.7239], ["Si", 0.5166, 0.4447, 0.7188], ["Si", 0.3477, 0.442, 0.8266], ["Si", 0.221, 0.1369, 0.5565], ["O", 0.7298, 0.1929, 0.5866], ["O", 0.8055, 0.7921, 0.9072], ["O", 0.1505, 0.0572, 0.527], ["O", 0.7698, 0.6589, 0.6616], ["O", 0.6792, 0.542, 0.7923], ["O", 0.3762, 0.331, 0.0008], ["O", 0.6642, 0.6273, 0.894], ["O", 0.9352, 0.2417, 0.9558], ["O", 0.2462, 0.7561, 0.7892], ["O", 0.8241, 0.444, 0.7484], ["O", 0.5537, 0.3811, 0.7585], ["O", 0.0803, 0.7984, 0.8866], ["Si", 0.5669, 0.3885, 0.5023], ["Si", 0.7944, 0.4773, 0.5258], ["O", 0.7294, 0.2658, 0.7098], ["O", 0.821, 0.2467, 0.4652], ["Si", 0.0539, 0.1912, 0.6271], ["O", 0.8992, 0.1892, 0.5337], ["O", 0.4848, 0.4617, 0.8239], ["O", 0.0259, 0.7344, 0.9575], ["O", 0.6034, 0.1587, 0.9831], ["O", 0.4481, 0.5917, 0.9184], ["O", 0.5088, 0.0409, 0.515], ["O", 0.0474, 0.0145, 0.7711], ["Si", 0.4193, 0.5151, 0.5617], ["O", 0.4105, 0.4638, 0.6063], ["O", 0.2448, 0.2593, 0.5354], ["Si", 0.1043, 0.4309, 0.6288], ["Si", 0.9042, 0.859, 0.5761], ["O", 0.9672, 0.9332, 0.5421], ["Si", 0.9981, 0.3282, 0.8474], ["O", 0.5683, 0.251, 0.5074], ["Si", 0.226, 0.6518, 0.8185], ["O", 0.3651, 0.9606, 0.4443], ["O", 0.2779, 0.5357, 0.8005], ["O", 0.2114, 0.8562, 0.9422], ["O", 0.3599, 0.6577, 0.6567], ["Al", 0.9237, 0.9912, 0.658], ["O", 0.8813, 0.93, 0.6152], ["O", 0.5947, 0.712, 0.9621], ["O", 0.819, 0.3851, 0.5608], ["O", 0.3876, 0.8434, 0.987], ["O", 0.1084, 0.8989, 0.4766], ["O", 0.318, 0.1137, 0.878], ["O", 0.3019, 0.6791, 0.8579], ["O", 0.2008, 0.6528, 0.5884], ["O", 0.0393, 0.0803, 0.6539], ["Si", 0.7693, 0.6961, 0.8759], ["Si", 0.9681, 0.5859, 0.8313], ["O", 0.7328, 0.7576, 0.8351], ["O", 0.7871, 0.3261, 0.8991], ["O", 0.4804, 0.3813, 0.6788], ["O", 0.1631, 0.8342, 0.5459], ["Si", 0.625, 0.8388, 0.8243], ["O", 0.7801, 0.6673, 0.7359], ["O", 0.6076, 0.5133, 0.6334], ["O", 0.0698, 0.6374, 0.5268], ["O", 0.7254, 0.9991, 0.9236], ["O", 0.1892, 0.2042, 0.9784], ["Si", 0.2114, 0.2406, 0.7988], ["O", 0.525, 0.4485, 0.5421], ["Si", 0.8486, 0.1409, 0.493], ["O", 0.34, 0.0755, 0.5654], ["O", 0.7265, 0.0816, 0.5047], ["O", 0.3084, 0.4759, 0.5378], ["Si", 0.9454, 0.9591, 0.7914], ["O", 0.2429, 0.1019, 0.8089], ["O", 0.633, 0.8794, 0.7787], ["O", 0.6222, 0.4931, 0.954], ["O", 0.558, 0.6882, 0.685], ["O", 0.1844, 0.5093, 0.6548], ["O", 0.941, 0.967, 0.9064], ["O", 0.2566, 0.9452, 0.7443], ["Si", 0.9024, 0.3454, 0.9263], ["Si", 0.0937, 0.9329, 0.523], ["Si", 0.5783, 0.605, 0.9319], ["O", 0.6369, 0.1346, 0.6563], ["Si", 0.0526, 0.7564, 0.6899], ["O", 0.8339, 0.4341, 0.6714], ["O", 0.754, 0.5996, 0.5426], ["O", 0.885, 0.254, 0.8359], ["Si", 0.7098, 0.9342, 0.7449], ["Si", 0.3994, 0.1128, 0.9154], ["O", 0.933, 0.0498, 0.4731], ["Si", 0.1081, 0.7165, 0.5631], ["Si", 0.2493, 0.8098, 0.7459], ["O", 0.6366, 0.5936, 0.4382], ["Si", 0.8465, 0.2522, 0.5714], ["O", 0.6767, 0.3426, 0.8273], ["O", 0.2053, 0.6366, 0.9265], ["Si", 0.1303, 0.7495, 0.9286], ["O", 0.6616, 0.0552, 0.7299], ["O", 0.9903, 0.7527, 0.5857], ["O", 0.0886, 0.3074, 0.6501], ["O", 0.6969, 0.4287, 0.497], ["Si", 0.0399, 0.534, 0.4984], ["O", 0.4395, 0.6497, 0.5624], ["O", 0.3493, 0.0196, 0.947], ["O", 0.9841, 0.4516, 0.8286], ["O", 0.7053, 0.1486, 0.8638], ["Al", 0.9011, 0.5541, 0.655], ["Si", 0.2033, 0.3897, 0.5433], ["O", 0.3779, 0.7512, 0.4972], ["Si", 0.2929, 0.2952, 0.9641], ["O", 0.5956, 0.7535, 0.5223], ["Si", 0.8325, 0.9094, 0.9283], ["Si", 0.4218, 0.6676, 0.6969], ["O", 0.1079, 0.27, 0.8277], ["O", 0.9533, 0.9046, 0.833], ["O", 0.7925, 0.7569, 0.486]]}, "structure_after_r2scan": {"lattice_angstrom": [[11.782, 0.0, 0.0], [0.0, 11.782, 0.0], [0.0, 0.0, 34.351]], "sites_fractional": [["Ga", 0.0158, 0.9459, 0.4418], ["In", 0.3244, 0.2975, 0.4294], ["Ga", 0.0193, 0.5122, 0.4137], ["In", 0.2815, 0.7974, 0.4527], ["Ga", 0.4881, 0.9924, 0.4194], ["In", 0.7301, 0.2118, 0.4203], ["Ga", 0.5142, 0.5068, 0.4236], ["In", 0.7188, 0.7182, 0.4364], ["As", 0.1305, 0.3598, 0.3875], ["As", 0.3874, 0.1357, 0.3807], ["As", 0.1249, 0.8516, 0.3909], ["As", 0.373, 0.6344, 0.3936], ["As", 0.6174, 0.3669, 0.3831], ["As", 0.8978, 0.1088, 0.3857], ["As", 0.6193, 0.8624, 0.387], ["As", 0.8781, 0.6346, 0.3861], ["Ga", 0.9904, 0.239, 0.3419], ["In", 0.2403, 0.9961, 0.346], ["Ga", 0.9999, 0.7513, 0.3429], ["In", 0.2552, 0.5064, 0.3449], ["Ga", 0.5038, 0.2543, 0.3392], ["In", 0.7513, 0.9976, 0.344], ["Ga", 0.495, 0.743, 0.3453], ["In", 0.7519, 0.5002, 0.3429], ["As", 0.1151, 0.125, 0.3001], ["As", 0.385, 0.375, 0.3001], ["As", 0.1151, 0.625, 0.3001], ["As", 0.385, 0.875, 0.3001], ["As", 0.6151, 0.125, 0.3001], ["As", 0.885, 0.375, 0.3001], ["As", 0.6151, 0.625, 0.3001], ["As", 0.885, 0.875, 0.3001], ["Ga", 0.0, 0.0, 0.2572], ["In", 0.25, 0.25, 0.2572], ["Ga", 0.0, 0.5, 0.2572], ["In", 0.25, 0.75, 0.2572], ["Ga", 0.5, 0.0, 0.2572], ["In", 0.75, 0.25, 0.2572], ["Ga", 0.5, 0.5, 0.2572], ["In", 0.75, 0.75, 0.2572], ["As", 0.1151, 0.375, 0.2144], ["As", 0.385, 0.125, 0.2144], ["As", 0.1151, 0.875, 0.2144], ["As", 0.385, 0.625, 0.2144], ["As", 0.6151, 0.375, 0.2144], ["As", 0.885, 0.125, 0.2144], ["As", 0.6151, 0.875, 0.2144], ["As", 0.885, 0.625, 0.2144], ["Ga", 0.0, 0.25, 0.1715], ["In", 0.25, 0.0, 0.1715], ["Ga", 0.0, 0.75, 0.1715], ["In", 0.25, 0.5, 0.1715], ["Ga", 0.5, 0.25, 0.1715], ["In", 0.75, 0.0, 0.1715], ["Ga", 0.5, 0.75, 0.1715], ["In", 0.75, 0.5, 0.1715], ["As", 0.1151, 0.125, 0.1286], ["As", 0.385, 0.375, 0.1286], ["As", 0.1151, 0.625, 0.1286], ["As", 0.385, 0.875, 0.1286], ["As", 0.6151, 0.125, 0.1286], ["As", 0.885, 0.375, 0.1286], ["As", 0.6151, 0.625, 0.1286], ["As", 0.885, 0.875, 0.1286], ["Ga", 0.9984, 0.0017, 0.0859], ["In", 0.2433, 0.2573, 0.0855], ["Ga", 0.9917, 0.5088, 0.0841], ["In", 0.2458, 0.7542, 0.083], ["Ga", 0.5029, 0.9933, 0.0881], ["In", 0.7579, 0.2467, 0.0856], ["Ga", 0.5065, 0.4957, 0.0867], ["In", 0.7484, 0.7503, 0.0852], ["As", 0.1109, 0.3892, 0.0405], ["As", 0.3908, 0.1241, 0.0505], ["As", 0.107, 0.8872, 0.0384], ["As", 0.3965, 0.6271, 0.0444], ["As", 0.6323, 0.3831, 0.045], ["As", 0.8974, 0.1271, 0.0404], ["As", 0.6212, 0.8848, 0.0433], ["As", 0.871, 0.6281, 0.0378], ["Ga", 0.0297, 0.2438, 0.9961], ["In", 0.25, 0.0304, 0.0037], ["Ga", 0.9535, 0.7878, 0.9999], ["In", 0.2773, 0.4926, 0.0026], ["Ga", 0.5178, 0.2451, 0.0112], ["In", 0.7262, 0.0392, 0.0004], ["Ga", 0.5074, 0.7581, 0.003], ["In", 0.7545, 0.4892, 0.9894], ["O", 0.5381, 0.0442, 0.5909], ["O", 0.8672, 0.5981, 0.8676], ["O", 0.842, 0.8874, 0.9747], ["O", 0.1693, 0.1832, 0.7528], ["Si", 0.239, 0.0098, 0.85], ["Si", 0.0191, 0.8976, 0.8745], ["O", 0.2539, 0.412, 0.9468], ["O", 0.15, 0.1272, 0.5998], ["O", 0.1055, 0.7469, 0.7321], ["O", 0.8201, 0.9188, 0.7691], ["O", 0.0922, 0.3873, 0.5131], ["Si", 0.8126, 0.7173, 0.7003], ["Si", 0.7217, 0.6934, 0.5293], ["Si", 0.4998, 0.3818, 0.6324], ["O", 0.4644, 0.3863, 0.4618], ["O", 0.8817, 0.5979, 0.7928], ["O", 0.5859, 0.0936, 0.4473], ["Si", 0.7779, 0.5436, 0.7693], ["Al", 0.2949, 0.5259, 0.9075], ["Al", 0.2158, 0.6072, 0.6402], ["O", 0.8227, 0.0462, 0.6866], ["O", 0.3773, 0.2188, 0.9332], ["O", 0.9348, 0.2052, 0.6059], ["Si", 0.5821, 0.4069, 0.8025], ["Si", 0.7451, 0.2511, 0.8576], ["Si", 0.4535, 0.985, 0.5592], ["O", 0.4056, 0.8158, 0.9086], ["Si", 0.6088, 0.1433, 0.6124], ["Al", 0.3745, 0.7768, 0.8608], ["O", 0.5128, 0.0593, 0.9033], ["Si", 0.5889, 0.0959, 0.4953], ["O", 0.5451, 0.2666, 0.6133], ["Si", 0.6322, 0.5676, 0.6696], ["O", 0.0699, 0.5514, 0.4605], ["O", 0.6379, 0.4625, 0.7058], ["O", 0.8773, 0.4422, 0.9503], ["O", 0.1111, 0.996, 0.8671], ["O", 0.1266, 0.7165, 0.658], ["O", 0.9931, 0.3252, 0.8922], ["O", 0.9826, 0.473, 0.6243], ["Al", 0.1712, 0.0356, 0.759], ["O", 0.4236, 0.5225, 0.7257], ["Si", 0.6331, 0.0216, 0.8854], ["Si", 0.7555, 0.3669, 0.7112], ["O", 0.3003, 0.2973, 0.8057], ["O", 0.0742, 0.6227, 0.8306], ["O", 0.288, 0.4242, 0.8707], ["O", 0.7246, 0.8243, 0.7079], ["O", 0.9264, 0.8166, 0.6888], ["Si", 0.3364, 0.8617, 0.9444], ["O", 0.9409, 0.623, 0.694], ["O", 0.3002, 0.8942, 0.8434], ["O", 0.4915, 0.7525, 0.8322], ["O", 0.4417, 0.8487, 0.5628], ["Si", 0.7051, 0.1044, 0.6958], ["O", 0.1426, 0.3652, 0.5886], ["Si", 0.4529, 0.7333, 0.5357], ["O", 0.892, 0.4648, 0.4962], ["O", 0.6191, 0.9272, 0.8522], ["O", 0.7734, 0.7685, 0.5651], ["O", 0.3438, 0.7295, 0.7252], ["Si", 0.5036, 0.4147, 0.7193], ["Si", 0.328, 0.4194, 0.8267], ["Si", 0.2115, 0.1045, 0.559], ["O", 0.7264, 0.1623, 0.5898], ["O", 0.7931, 0.7673, 0.9093], ["O", 0.1372, 0.0189, 0.5328], ["O", 0.7582, 0.6292, 0.6623], ["O", 0.66, 0.5189, 0.7927], ["O", 0.3778, 0.3266, 0.9979], ["O", 0.6469, 0.6058, 0.8953], ["O", 0.9308, 0.2283, 0.956], ["O", 0.2302, 0.7343, 0.791], ["O", 0.8083, 0.418, 0.7508], ["O", 0.5407, 0.3523, 0.7593], ["O", 0.0734, 0.7793, 0.8874], ["Si", 0.5488, 0.3588, 0.5004], ["Si", 0.7809, 0.4398, 0.5229], ["O", 0.717, 0.2371, 0.7122], ["O", 0.8175, 0.2189, 0.4705], ["Si", 0.0475, 0.1604, 0.6292], ["O", 0.8951, 0.1442, 0.5366], ["O", 0.4649, 0.4393, 0.8232], ["O", 0.0114, 0.7213, 0.9575], ["O", 0.6072, 0.1527, 0.9824], ["O", 0.4314, 0.5666, 0.9216], ["O", 0.4998, 0.0104, 0.5153], ["O", 0.0324, 0.9906, 0.7687], ["Si", 0.4026, 0.4865, 0.5611], ["O", 0.4008, 0.4328, 0.6053], ["O", 0.2272, 0.2253, 0.5361], ["Si", 0.0968, 0.3971, 0.6318], ["Si", 0.8919, 0.8235, 0.5792], ["O", 0.9543, 0.8908, 0.5432], ["Si", 0.9817, 0.3073, 0.8458], ["O", 0.5489, 0.223, 0.508], ["Si", 0.2091, 0.6306, 0.8209], ["O", 0.3595, 0.9459, 0.4414], ["O", 0.2563, 0.5136, 0.8018], ["O", 0.2024, 0.8318, 0.945], ["O", 0.3515, 0.6262, 0.6578], ["Al", 0.9105, 0.9622, 0.659], ["O", 0.8672, 0.9028, 0.6161], ["O", 0.5792, 0.7001, 0.9613], ["O", 0.8105, 0.3459, 0.5567], ["O", 0.3843, 0.8448, 0.9877], ["O", 0.1033, 0.8699, 0.4796], ["O", 0.3078, 0.1014, 0.8753], ["O", 0.2844, 0.6561, 0.8596], ["O", 0.1872, 0.6147, 0.5913], ["O", 0.0279, 0.0488, 0.6553], ["Si", 0.7535, 0.6733, 0.8775], ["Si", 0.9508, 0.5645, 0.8318], ["O", 0.7171, 0.7358, 0.837], ["O", 0.7751, 0.3039, 0.9], ["O", 0.4691, 0.353, 0.6788], ["O", 0.1502, 0.7928, 0.5483], ["Si", 0.6084, 0.8141, 0.8249], ["O", 0.763, 0.6394, 0.736], ["O", 0.5954, 0.4868, 0.6344], ["O", 0.0407, 0.599, 0.5336], ["O", 0.7116, 0.976, 0.9219], ["O", 0.1881, 0.2027, 0.977], ["Si", 0.1941, 0.2167, 0.7974], ["O", 0.507, 0.4257, 0.5384], ["Si", 0.8395, 0.1061, 0.4955], ["O", 0.3336, 0.0475, 0.5659], ["O", 0.7144, 0.0548, 0.5074], ["O", 0.2911, 0.4431, 0.5382], ["Si", 0.9356, 0.93, 0.7902], ["O", 0.2253, 0.0779, 0.8081], ["O", 0.6184, 0.8492, 0.7787], ["O", 0.6105, 0.4799, 0.9574], ["O", 0.5465, 0.6593, 0.6873], ["O", 0.1786, 0.474, 0.6577], ["O", 0.9266, 0.9445, 0.9049], ["O", 0.2438, 0.9189, 0.7441], ["Si", 0.8922, 0.328, 0.9257], ["Si", 0.0833, 0.8945, 0.5265], ["Si", 0.5621, 0.5874, 0.9337], ["O", 0.6244, 0.1083, 0.6579], ["Si", 0.0396, 0.7265, 0.6917], ["O", 0.8225, 0.4046, 0.6739], ["O", 0.7413, 0.5596, 0.5419], ["O", 0.8671, 0.2349, 0.8354], ["Si", 0.6968, 0.9039, 0.7455], ["Si", 0.3865, 0.0968, 0.9133], ["O", 0.9141, 0.0113, 0.4728], ["Si", 0.0922, 0.6793, 0.5675], ["Si", 0.2344, 0.7835, 0.7473], ["O", 0.6182, 0.5859, 0.4478], ["Si", 0.8418, 0.2174, 0.572], ["O", 0.6583, 0.3229, 0.8294], ["O", 0.1892, 0.6134, 0.9283], ["Si", 0.1193, 0.729, 0.9296], ["O", 0.6503, 0.0263, 0.731], ["O", 0.9802, 0.7222, 0.5921], ["O", 0.0811, 0.2743, 0.6535], ["O", 0.6795, 0.3953, 0.4941], ["Si", 0.0237, 0.5023, 0.5015], ["O", 0.42, 0.6214, 0.562], ["O", 0.3288, 0.0055, 0.944], ["O", 0.9687, 0.4307, 0.827], ["O", 0.6904, 0.1277, 0.8637], ["Al", 0.8915, 0.5229, 0.6575], ["Si", 0.1873, 0.3555, 0.5451], ["O", 0.3736, 0.7357, 0.4978], ["Si", 0.2942, 0.2873, 0.9621], ["O", 0.5871, 0.7203, 0.5256], ["Si", 0.8192, 0.8885, 0.9279], ["Si", 0.4097, 0.6382, 0.6985], ["O", 0.0886, 0.2459, 0.8254], ["O", 0.9505, 0.8799, 0.8322], ["O", 0.7869, 0.7287, 0.49]]}, "definitions": "The barrier for holes is the channel's valence edge less the insulator's, and that for electrons is the insulator's conduction edge less the channel's. By our own rule, the glass's valence edge passes over one filled level for every 20 anions, which in oxides usually puts it 0.2 to 0.7 eV under the highest, and with nitrogen can put it further. Its conduction edge passes over up to as many empty levels that are spread over fewer than ten atoms.", "run_times": ["r²SCAN and HSE06 on the channel's crystal in our DFT code (8 atoms): 279 s on 16 vCPUs (AMD EPYC).", "melt, quench and vibrations of the glass with PET-MAD, 6 runs (118 atoms): 2,426 to 2,746 s each on 4 vCPUs (AMD EPYC).", "r²SCAN relaxation of the glass in our DFT code, 6 runs (118 atoms): 82 to 181 s each on 16 vCPUs (AMD EPYC, Intel Xeon).", "levels of the glass in our DFT code, once with HSE06 and twice with dielectric-dependent PBE0, 6 runs (118 atoms): 219 to 574 s each on 16 vCPUs (AMD EPYC, Intel Xeon).", "melt and quench of the insulator on the channel with PET-MAD, 10 runs (262 atoms): 736 to 3,142 s each on 16 vCPUs (AMD EPYC, Intel Xeon).", "r²SCAN relaxation of the stack in our DFT code, 10 runs (262 atoms): 263 to 1,569 s each on 16 vCPUs (AMD EPYC, Intel Xeon)."]}